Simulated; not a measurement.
{"formula": "La3AuO", "space_group": "Pnma", "property": "Bader charges", "method": {"name": "r²SCAN+rVV10, with Bader's analysis of the density", "program": "our DFT code", "known_error": "In our tests on over 100 crystals, our DFT code's and VASP's mean charges of an element differed by 0.01 e in the median, and by about 0.3 e at most, in perchlorates, where our DFT code's match a calculation with all the electrons."}, "notes": ["A Bader charge is not an oxidation state: in a salt it's usually smaller, and in an alloy it also counts how the atoms share the space.", "Our own script averages the atoms' charges, and gives any maximum of the density on a bond between two like atoms of a non-metal or metalloid to those atoms.", "Electrons between the atoms, as in an electride, count as an atom's unless the density has a maximum there.", "The values leave out spin–orbit coupling."], "values": {"mean_charges_e": {"La": 1.19, "Au": -2.13, "O": -1.45}, "mean_basin_volumes_Å3": {"La": 25.5, "Au": 35.3, "O": 13.6}}, "structure": {"cell": {"a": 7.322, "b": 10.152, "c": 6.755}, "sites": [["La", "4c", 0.0175, 0.25, 0.1124], ["La", "8d", 0.2025, 0.0496, 0.6943], ["Au", "4c", 0.4182, 0.25, 0.9459], ["O", "4a", 0, 0, 0]], "relaxed_in": "r²SCAN+rVV10", "starting_structure": "a calculated one from the Alexandria database"}, "ground_state": {"method": "r²SCAN+rVV10", "program": "our DFT code", "energy_above_hull_meV_per_atom": 16, "magnetic_order": "none"}, "run_times": {"this_property": ["Our DFT code, r²SCAN+rVV10 single point with Bader charges (20 atoms, 200 k-points): 30 s on 16 vCPUs (AMD EPYC)."]}}